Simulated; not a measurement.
{"fragment": "SiHN(CH3)2", "formula": "SiC2H7N", "face": "CoSi(100)", "about": "Part of a network of reactions for the thermal atomic layer deposition of CoSi on itself. The slab was cut from the crystal at rev-vdW-DF2's lattice (a = 4.419 Å), and is 7.5 Å thick, with its lowest 50% of atoms held and Co and Si outermost. In rev-vdW-DF2 it had the lowest surface energy, by only 1 to 3%, of 29 endings of 6 low-index faces that aren't polar, each in its smallest cell, at chemical potentials midway between those of the film's equilibria with its two neighbouring solids. In rev-vdW-DF2's tests of this slab with Cl, CO and an adatom, a finer k-mesh than the energies' moved an energy of adsorption by up to 0.008 eV (0.5%), a wider cell (where the site was the same) by 0.005 eV (0.3%), and more held layers by 0.01 eV (0.7%), where the percentages are of those energies' mean size. The clean slab has no moment in rev-vdW-DF2, but r²SCAN+rVV10 has a magnetic state that is 20 meV an atom lower, which isn't used.", "method": "Plane-wave PAW DFT. rev-vdW-DF2 made the structures and vibrations, from starts that learned potentials proposed, and r²SCAN+rVV10, optB88-vdW and RPBE are single points on those structures. optB88-vdW is close kin to rev-vdW-DF2, so their agreement shows little, and RPBE has no dispersion, so it binds large fragments too weakly. A star marks what is adsorbed. Each fragment is alone in its cell on a clean face, where a film that grows is crowded and rough. Energies are electronic, with no zero-point energy unless they say so. The slab is Co48Si48, with its lowest 48 atoms held, in a cell of 1.17 nm² by 25 Å, with a dipole correction. Its k-mesh is 2×2 shifted for structures and 3×3 for energies, which are extrapolated from a Gaussian smearing of 0.2 eV. Each energy had a search for lower electronic states. rev-vdW-DF2's also tested for a magnet, and the other methods have spin only where it found one. Free molecules and solids were relaxed in rev-vdW-DF2 too, in cells and meshes of their own, and each method has one cutoff for them and the slab. Atoms count as bonded within 1.22 times the sum of their covalent radii plus 0.1 Å, and hollows of different stacking aren't told apart. Wavenumbers are with the slab held still, so by the reduced mass the stretch of a bond to one of its atoms is too low, by up to about half where that atom is much the lighter.", "search": "The learned potential PET-MAD relaxed 112 starts, which were made by docking it at random sites. It then tried 64 changes to the lowest. Another learned potential relaxed 144 more starts. DFT relaxed 5 of the proposed structures.", "known_errors": ["Against 9 binding energies of H, O and small molecules on Ru, Rh and Ir, derived from measurements, the mean absolute error was 0.33 eV (29% of the mean size) in rev-vdW-DF2, 0.49 (43%) in r²SCAN+rVV10, 0.33 (29%) in optB88-vdW and 0.29 (25%) in RPBE. In rev-vdW-DF2, all of them were too strong. RPBE's error is mostly that of NH₃ and two alkanes, which it binds too weakly or not at all. In rev-vdW-DF2, 7 differences between them of over 0.2 eV (0.61 on average) were 25% off, and 100% had the right sign. So rev-vdW-DF2 missed our pass mark (0.2 eV and 25%, with differences under 50% off and 85% right in sign). Trends between faces are barely tested. No measured case had a halogen, a precursor or a large ligand, or was on Mo or a compound.", "A random 75 early fragments were searched again, about three times as hard and from another seed. In rev-vdW-DF2 that found a state over 0.1 eV lower (3% of a mean formation energy) in 6 of them, by at most 0.8 eV. The larger ones among them had had about 50 to 65 starts on PET-MAD, where later ones have 112."], "first_starts_that_became_something_else_on_PET-MAD": {"SiN(CH3)2* + H*": 10}, "formation_energy_eV": {"reaction": "2 CH4(g) + NH3(g) + SiH4(g) → SiHN(CH3)2* + 4 H2(g)", "rev-vdW-DF2": 0.07, "r²SCAN+rVV10": 0.07, "optB88-vdW": 0.18, "RPBE": 1.67, "range": "1.60 eV, 322% of their mean size (0.11 eV without RPBE)", "signs": "agree"}, "in_rev-vdW-DF2": {"bonded": "N to 1 Si; Si to 2 Co and 2 Si", "bonds_to_the_slab_Å": {"N5–Si(s)": [1.95], "Si10–Co(s)": [2.18, 2.34], "Si10–Si(s)": [2.48, 2.79]}, "own_bonds_Å": {"C1–N5": 1.48, "N5–C6": 1.48, "N5–Si10": 1.92, "Si10–H11": 1.5}, "bader_charge_e": -0.03, "bader_charges_e": {"C1": 0.29, "N5": -1.49, "C6": 0.29, "Si10": 1.38}, "work_function_eV": {"clean": 4.79, "with_it": 4.02}, "d_band_centre_of_the_bonded_atoms_when_clean_eV": -1.2, "largest_move_of_a_slab_atom_Å": 0.16, "poses_and_their_eV_above_it_on_the_structures_mesh": [["N to 1 Si; Si to 2 Co and 2 Si", 0.0], ["N to 1 Co; Si to 2 Co and 1 Si", 0.12], ["Si to 2 Co and 1 Si; H to 1 Co", 0.16]], "structure_Å": "C1 0.00 0.00 2.52; H2 -1.06 -0.28 2.58; H3 0.37 0.26 3.53; H4 0.11 0.92 1.89; N5 0.80 -1.11 1.96; C6 0.67 -2.31 2.81; H7 1.03 -2.09 3.83; H8 -0.38 -2.63 2.85; H9 1.28 -3.12 2.38; Si10 2.59 -0.69 1.39; H11 3.21 -0.02 2.58; Si(s) 0.62 -1.33 0.03; Co(s) 2.24 0.23 -0.73; Si(s) 4.46 -0.67 -0.68; Co(s) 2.97 -2.26 -0.08"}, "run_times": ["a search for a fragment's poses with the learned potential PET-MAD (107 atoms): 692 s on 16 vCPUs (AMD EPYC).", "relaxations with a learned potential, and not DFT (107 atoms): 29 s on one shared H100.", "rev-vdW-DF2 relaxation of a slab, 6 runs (96 to 107 atoms): 26 to 429 s each on 16 vCPUs (AMD EPYC).", "rev-vdW-DF2 single point on a slab, with a search for lower electronic states, 3 runs (96 to 107 atoms): 18 to 832 s each on 16 vCPUs (AMD EPYC).", "r²SCAN+rVV10 single point on a slab, with a search for lower electronic states, 2 runs (96 to 107 atoms): 173 to 212 s each on 16 vCPUs (AMD EPYC).", "optB88-vdW single point on a slab, with a search for lower electronic states, 2 runs (96 to 107 atoms): 42 to 64 s each on 16 vCPUs (AMD EPYC).", "RPBE single point on a slab, with a search for lower electronic states, 2 runs (96 to 107 atoms): 36 to 65 s each on 16 vCPUs (AMD EPYC).", "rev-vdW-DF2 force constants of an adsorbate by finite differences in the DFT code, 2 runs (107 atoms): 789 to 800 s each on 16 vCPUs (AMD EPYC)."]}